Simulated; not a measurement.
{"formula": "KInBr4", "space_group": "Pnna", "property": "relaxed structure and formation energy", "method": {"name": "r²SCAN+rVV10", "program": "dft", "known_error": "On compounds with a large volume per atom in our tests, it missed measured formation enthalpies by 0.06 eV per atom and volumes by 1.7% on average. Its competing phases and elements may have used one too. Put on one zero, their energies agreed within 0.13 meV per atom in nine of ten, but about one magnetic run in fifty ended in another state."}, "notes": ["A learned potential took the relaxation's first steps, and DFT finished it. No distortion of lower symmetry was looked for, except any that an order of spins or orbitals brings, so the crystal may be unstable against one.", "The hull is built from a list of measured and predicted phases of these elements, in the same method. Most of those were relaxed by a learned potential and then loosely by DFT, which in a few left the potential's cell as it was.", "A label such as Br1 counts that element's sites, in the structure's order.", "The formation energy is relative to bcc K, fcc In and solid Br₂.", "The gap of a halide in r²SCAN+rVV10 is typically 25 to 35% too narrow, by our tests."], "structure": {"cell": {"a": 7.864, "b": 10.199, "c": 10.325}, "sites": [["K", "4d", 0.177, 0.25, 0.25], ["In", "4c", 0.25, 0, 0.6793], ["Br", "8e", 0.0049, 0.546, 0.3208], ["Br", "8e", 0.1521, 0.6923, 0.9549]], "relaxed_in": "r²SCAN+rVV10", "before_relaxation": {"source": "a measured one from the Crystallography Open Database", "space_group": "Pnna", "cell": {"a": 7.891, "b": 10.39, "c": 10.39}, "sites": [["K", "4d", 0.1792, 0.25, 0.25], ["In", "4c", 0.25, 0, 0.6808], ["Br", "8e", 0.0018, 0.5544, 0.3197], ["Br", "8e", 0.1572, 0.6875, 0.9514]]}}, "values": {"formation_energy_eV_per_atom": -1.342, "energy_above_hull_meV_per_atom": 0, "cohesive_energy_eV_per_atom": 2.92, "band_gap_eV": 3.38, "gap_is_direct": true, "least_direct_gap_eV": 3.38, "density_g_per_cm3": 3.8, "volume_Å3_per_atom": 34.5, "magnetic_order": "none", "dimensions_of_bonding": 3, "is_polar": false, "nearest_neighbours_Å": {"In–Br": 2.52, "K–Br": 3.33}, "neighbours": {"K": "8 Br (2 at 3.33, 2 at 3.38 and 4 at 3.39 Å) [KBr₈ triangular dodecahedron]", "In": "4 Br at 2.52 Å [InBr₄ tetrahedron, angles 103 to 115°]", "Br1": "1 In at 2.52 Å and 2 K at 3.33 and 3.39 Å", "Br2": "1 In at 2.52 Å and 2 K at 3.38 and 3.39 Å"}, "lowest_mixture_of_other_formulas": [{"formula": "K3InBr6", "space_group": "P2_1/c", "share_of_atoms": 0.556, "formation_energy_eV_per_atom": -1.605, "structure_is_from": "Alexandria"}, {"formula": "InBr3", "space_group": "C2/m", "share_of_atoms": 0.444, "formation_energy_eV_per_atom": -1.007, "structure_is_from": "the Materials Project"}], "energy_above_that_mixture_meV_per_atom": -3}, "measured": ["Measured at an unlisted temperature: a = 7.891 Å, b = 10.390 Å and c = 10.390 Å (Acta Crystallographica C 40, 2006, 1984; COD 1004072). The relaxed volume is 2.8% smaller. In the measured cell, the relaxed fractional coordinates put every atom within 0.10 Å of its measured place.", "Measured: volume 35.49 Å³/atom (diffraction)."], "notes_on_the_results": {"notes": ["Another structure of this formula, one built by analogy with a form of NaInBr₄, in space group P2_12_12_1, lies 7 meV per atom above the crystal.", "The relaxed crystal is itself among the listed phases, one from the Materials Project, and the Materials Project or the COD lists a sample in its space group.", "No moments survive from a start with parallel spins.", "The band gap is direct, at Γ."]}, "run_times": {"relaxation_and_ground_state": ["r²SCAN+rVV10 single point, 2 runs (24 atoms): 11 s (54 k-points) and 13 s (3×3×3 k-mesh, spin-polarised) on 16 vCPUs (AMD EPYC).", "r²SCAN+rVV10 relaxation (24 atoms, 3×3×3 k-mesh, 6 steps): 18 s on 16 vCPUs (AMD EPYC).", "r²SCAN+rVV10 single point with band energies, 2 runs (24 atoms, 3×3×3 k-mesh): 7 s (bands at 4 k-points) and 16 s (bands at 47 k-points) on 16 vCPUs (AMD EPYC).", "Together these used 17 vCPU-minutes."]}}